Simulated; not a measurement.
{"title": "SiH₂Cl₂(g) → SiHCl₂* + H*, at the two atoms of one dimer (bare Si and bare Si) on Si(001)-2×1, with one C atom in the nearest like top site that isn't bonded to the site", "sort": "dissociative adsorption", "process": "epitaxy on Si from the vapour, or its doping, pretreatment or contamination", "equation": "SiH₂Cl₂(g) → SiHCl₂* + H*", "surface": "Si(001)-2×1, with one C atom in the nearest like top site that isn't bonded to the site: rows of dimers, eight to a cell. It is clean. The site is the two atoms of one dimer (Si and Si), which are bare. In the equation, * marks a group on the surface.", "molecules": ["dichlorosilane"], "series": [{"series": "dissociative adsorption, as a guest atom changes (reaction: SiH₂Cl₂(g) → SiHCl₂* + H*; crystal: Si; face: (001)-2×1; cover of the other sites: none; at the two atoms of one dimer (bare Si and bare Si))", "what_changes": "a guest atom", "here": "with one C atom in the nearest like top site that isn't bonded to the site"}, {"series": "dissociative adsorption, as the reaction changes (crystal: Si; face: (001)-2×1; cover of the other sites: none; a guest atom: with one C atom in the nearest like top site that isn't bonded to the site; at the two atoms of one dimer (bare Si and bare Si))", "what_changes": "the reaction", "here": "SiH₂Cl₂(g) → SiHCl₂* + H*"}], "method": {"slab": "The slab has 7 atomic layers, and was built at the bulk's r²SCAN+rVV10 lattice constants. Its lowest two layers are held, as is the underside's ending of H. The top's reconstruction and cover were chosen, and weren't tested against others. For this record DFT relaxed all but the 64 held atoms of the slab's 144 (Si₁₁₁CH₃₂), in a periodic cell of 15.37 by 15.37 Å at 90° (2.36 nm²) that is 25 Å high.", "dft": "Plane-wave PAW DFT in our DFT code, with a cutoff of 510 eV (around which the plane waves fade out), the single k-point (0.25, 0.25), Gaussian smearing of 0.02 eV and a dipole correction. Each gas is one molecule in a box, at the same cutoff. Structures were converged on r²SCAN+rVV10's own forces, to 0.03 eV/Å unless a doubt says otherwise, by our optimiser, in which a learned potential only chooses the next point. Each energy is then a single point with a search for lower electronic states, magnetic ones included. The values in HSE06-D3(BJ), rev-vdW-DF2 and RPBE are such single points on r²SCAN+rVV10's structures, and not those methods' own minima or saddles. RPBE has no dispersion term, so can put a state that dispersion binds, as it does a large adsorbed molecule, far too high.", "search": "Paths were searched with the potential PET-MAD (PET-MAD-S 1.6, learned from r²SCAN without spin), with D3(BJ) added. From 2 choices of reacting atoms it relaxed 209 poses with the bonds half made, tried to climb from 28 of them to saddles, and drove the bonds from 20 other starts, and found 13 paths, repeats included. Some of those tries were on this slab with its other bare atoms of group IV capped by H, since the potential can let them catch the fragments. A saddle from there was only a first guess on the bare slab. 3 of the lowest paths were then tried in DFT. The record gives one that runs downhill from the gas if there is one, and otherwise the lowest, preferring those without side reactions. Each saddle has a negative curvature in DFT, and was followed down on both sides. A lower path, or another reaction altogether, may exist. Any barrier between the gas and the path's start wasn't searched for in DFT.", "zero_point_terms": "They are harmonic, from the vibrations of 11 atoms at and around the reacting bonds, with all the others held. Each is for r²SCAN+rVV10's own states, and needn't suit a method whose value is between others.", "warnings": "The optimiser's points go through the program's interface for dynamics, which can warn of a trajectory's energy whenever the search jumps to an unrelated structure. A real change of electronic state at a given structure shows against its single point, and is then listed as a doubt."}, "known_errors": ["This sort of step missed our check against measurements. Against 3 measured activation energies of hydrides' and HCl's sticking on Si(001) and Ge(001), with zero-point terms added and the lowest of our mechanisms for each, r²SCAN+rVV10 was off by 0.33 eV on average (98% of their mean size), and too low in each. On the same structures the error was 0.26 eV (77%) in HSE06-D3(BJ), 0.21 eV (62%) in rev-vdW-DF2, 0.19 eV (57%) in RPBE. An apparent activation energy of sticking is only a rough measure of the saddle's energy from the gas.", "In 94 random steps of this kind, a second search with two to four times the tries found a path more than 0.1 eV lower, or one with no barrier, in 6, where barriers averaged 1.0 eV. Six slower ones hadn't ended, and neither search can find a mechanism that wasn't among its routes.", "On our structures, mostly of non-metals, VASP's single points repeated 133 of r²SCAN+rVV10's barriers to 0.008 eV on average (1% of their mean size), and 159 reaction energies to 0.012 eV (1%). A finer k-mesh moved such values by under 0.01 eV on average (under 1%), and by 0.17 eV at most.", "Energies are electronic ones, extrapolated to no smearing, with no zero-point, thermal or entropy terms and no spin–orbit coupling. They hold for this slab and coverage, and the slab's size wasn't varied for this case."], "reacting_bonds": {"site_and_mechanism": "SiHCl₂ goes to a surface Si atom and H to the other", "bonds_to_form": ["Si145–Si12", "H148–Si11"], "bonds_to_break": ["Si145–H148"]}, "outcome": "One saddle was found on the path.", "values": [{"quantity": "barrier", "definition": "The energy of the saddle less that of the adsorbed complex. The path itself starts 0.04 eV above the latter, and no barrier between those two was calculated.", "eV": {"r²SCAN+rVV10": 0.19, "HSE06-D3(BJ)": 0.22, "rev-vdW-DF2": 0.29, "RPBE": 0.13}, "agreement": "The slab's 3 methods with dispersion span 0.10 eV, or 53% of r²SCAN+rVV10's value.", "zero_point_term_to_add_eV": {"r²SCAN+rVV10": -0.02}}, {"quantity": "saddle's energy from the gas", "definition": "The energy of the saddle less that of the reactants apart. It's negative where the saddle lies below the gas's level.", "eV": {"r²SCAN+rVV10": -0.26, "HSE06-D3(BJ)": -0.38, "rev-vdW-DF2": -0.18, "RPBE": 0.3}, "agreement": "The slab's 3 methods with dispersion agree on the sign, and span 0.20 eV, or 77% of r²SCAN+rVV10's value. RPBE, without dispersion, has the opposite sign to r²SCAN+rVV10.", "zero_point_term_to_add_eV": {"r²SCAN+rVV10": -0.01}}, {"quantity": "reverse barrier", "definition": "The energy of the saddle less that of the path's end.", "eV": {"r²SCAN+rVV10": 2.23, "HSE06-D3(BJ)": 2.23, "rev-vdW-DF2": 2.1, "RPBE": 1.94}, "agreement": "The slab's 3 methods with dispersion span 0.13 eV, or 6% of r²SCAN+rVV10's value.", "zero_point_term_to_add_eV": {"r²SCAN+rVV10": -0.03}}, {"quantity": "largest rise", "definition": "Each method's own largest rise from one state to a later one, between the reactants and the products, among the states that it calculated. In r²SCAN+rVV10 it's from the adsorbed complex to the saddle.", "eV": {"r²SCAN+rVV10": 0.19, "HSE06-D3(BJ)": 0.22, "rev-vdW-DF2": 0.29, "RPBE": 0.3}, "agreement": "The slab's 3 methods with dispersion span 0.10 eV, or 53% of r²SCAN+rVV10's value.", "zero_point_term_to_add_eV": {"r²SCAN+rVV10": -0.02}}, {"quantity": "adsorption energy", "definition": "The energy of the adsorbed complex less that of the reactants apart. It's negative where the gas binds, before it reacts. Only places near the reacting sites were searched.", "eV": {"r²SCAN+rVV10": -0.46, "HSE06-D3(BJ)": -0.61, "rev-vdW-DF2": -0.47, "RPBE": 0.16}, "agreement": "The slab's 3 methods with dispersion agree on the sign, and span 0.15 eV, or 33% of r²SCAN+rVV10's value. RPBE, without dispersion, has the opposite sign to r²SCAN+rVV10.", "zero_point_term_to_add_eV": {"r²SCAN+rVV10": 0.01}}, {"quantity": "reaction energy", "definition": "The energy of the path's end less that of the reactants apart. It's negative where the step releases energy. The product is the minimum in which this path ends, and may not be the lowest.", "eV": {"r²SCAN+rVV10": -2.49, "HSE06-D3(BJ)": -2.61, "rev-vdW-DF2": -2.28, "RPBE": -1.64}, "agreement": "The slab's 3 methods with dispersion agree on the sign, and span 0.33 eV, or 13% of r²SCAN+rVV10's value. RPBE, without dispersion, has the same sign as r²SCAN+rVV10.", "zero_point_term_to_add_eV": {"r²SCAN+rVV10": 0.02}}], "rate_constants": {"about": "log₁₀ of rates in s⁻¹ over one saddle at one site, by harmonic transition-state theory. Each takes its method's energies, and r²SCAN+rVV10's quantum vibrations of the atoms that the zero-point terms cover, with those under 50 cm⁻¹ raised to that. The spread is that of the methods with dispersion. It isn't the whole error, since tunnelling, other paths, anharmonic motion and the other atoms' entropy are left out. None is given where a barrier is too low for the theory, or from a molecule that the method binds by under 3kT. They haven't been checked against measurements, and aren't rates of growth or etching.", "tables": [{"of": "From the gas over the saddle. It's for a free site and an ideal gas at 1 Torr, and holds while adsorbed molecules mostly desorb again. None is given where they would mostly fill the site.", "rates": [{"celsius": 400, "log10_per_second": {"r²SCAN+rVV10": 2.7, "HSE06-D3(BJ)": 3.6, "rev-vdW-DF2": 2.0, "RPBE": -1.5}, "spread_in_decades": 1.6}, {"celsius": 600, "log10_per_second": {"r²SCAN+rVV10": 2.4, "HSE06-D3(BJ)": 3.1, "rev-vdW-DF2": 1.9, "RPBE": -0.8}, "spread_in_decades": 1.2}, {"celsius": 800, "log10_per_second": {"r²SCAN+rVV10": 2.3, "HSE06-D3(BJ)": 2.8, "rev-vdW-DF2": 1.9, "RPBE": -0.4}, "spread_in_decades": 0.9}, {"celsius": 1000, "log10_per_second": {"r²SCAN+rVV10": 2.2, "HSE06-D3(BJ)": 2.7, "rev-vdW-DF2": 1.9, "RPBE": 0.0}, "spread_in_decades": 0.8}]}, {"of": "From the adsorbed complex over the saddle. The molecule can desorb instead, so this doesn't rank gases by how readily they react.", "rates": [{"celsius": 400, "log10_per_second": {"r²SCAN+rVV10": 10.4, "HSE06-D3(BJ)": 10.2, "rev-vdW-DF2": 9.7, "RPBE": null}, "spread_in_decades": 0.7}, {"celsius": 600, "log10_per_second": {"r²SCAN+rVV10": 10.7, "HSE06-D3(BJ)": 10.5, "rev-vdW-DF2": 10.2, "RPBE": null}, "spread_in_decades": 0.5}, {"celsius": 800, "log10_per_second": {"r²SCAN+rVV10": 10.9, "HSE06-D3(BJ)": 10.8, "rev-vdW-DF2": 10.5, "RPBE": null}, "spread_in_decades": 0.4}, {"celsius": 1000, "log10_per_second": {"r²SCAN+rVV10": 11.0, "HSE06-D3(BJ)": 10.9, "rev-vdW-DF2": 10.7, "RPBE": null}, "spread_in_decades": 0.3}]}, {"of": "Backwards from the path's end over the saddle.", "rates": [{"celsius": 400, "log10_per_second": {"r²SCAN+rVV10": -3.7, "HSE06-D3(BJ)": -3.7, "rev-vdW-DF2": -2.7, "RPBE": -1.5}, "spread_in_decades": 1.0}, {"celsius": 600, "log10_per_second": {"r²SCAN+rVV10": 0.1, "HSE06-D3(BJ)": 0.1, "rev-vdW-DF2": 0.8, "RPBE": 1.8}, "spread_in_decades": 0.7}, {"celsius": 800, "log10_per_second": {"r²SCAN+rVV10": 2.5, "HSE06-D3(BJ)": 2.5, "rev-vdW-DF2": 3.1, "RPBE": 3.9}, "spread_in_decades": 0.6}, {"celsius": 1000, "log10_per_second": {"r²SCAN+rVV10": 4.1, "HSE06-D3(BJ)": 4.1, "rev-vdW-DF2": 4.6, "RPBE": 5.3}, "spread_in_decades": 0.5}]}]}, "notes": ["HSE06-D3(BJ)'s values are less sure, since the program warned of the surface before the step, the saddle, the path's end and the adsorbed complex (dispersion reference change)."], "states": {"about": "All of these are r²SCAN+rVV10's, unless a key names another method. An atom's number is its place in the cell, and a bonded neighbour is any atom within about 1.3 times the sum of the covalent radii, which at a saddle can be a mere contact. Energies count from the surface before the step, with any arriving gas far away. An imaginary wavenumber is from DFT's curvature along a direction that the optimiser's model gave, so its size is a lower limit. Stiff vibrations are the harmonic ones above 1300 cm⁻¹, of the atoms around the reacting bonds alone. Bader's charges are left out where their basins were doubtful, and on a slab with covalent bonds between like atoms, where their signs can mislead. Löwdin's are on another scale, and are too positive by the electrons that their orbitals miss, as their mean shows. A slab's gap and edges are those of the whole thin slab at its k-points, surface states and underside included, so they aren't the material's own. Those points omit Γ, so they can overstate even the slab's gap, and serve only to compare states. Where a molecule has no bound empty level, its LUMO is a state of its box. The dipole is the whole cell's, and is positive where its positive end is on top.", "in_order": [{"state": "the surface before the step", "is": "a minimum", "bonded_neighbours_Å": {"Si11": "Si12 2.33, Si27 2.38, Si23 2.38", "Si12": "Si11 2.33, Si24 2.37, Si28 2.39"}, "loewdin_charges_e": {"Si11": 0.22, "Si12": -0.13, "mean of all atoms": 0.04}, "gap_eV": {"r²SCAN+rVV10": 0.55, "HSE06-D3(BJ)": 0.94}, "band_edges_from_the_vacuum_eV": {"r²SCAN+rVV10": {"highest_filled": -5.27, "lowest_empty": -4.72}, "HSE06-D3(BJ)": {"highest_filled": -5.44, "lowest_empty": -4.5}}, "dipole_e_Å": -0.26}, {"state": "the arriving gas", "is": "a molecule of SiH₂Cl₂", "lengths_Å": {"Si145–H148": 1.47}, "stiff_vibrations_per_cm": [2268, 2280], "bonded_neighbours_Å": {"Si145": "H148 1.47, H149 1.47, Cl146 2.04, Cl147 2.04", "H148": "Si145 1.47"}, "loewdin_charges_e": {"Si145": 0.97, "H148": -0.08, "mean of all atoms": 0.07}, "homo_lumo_gap_eV": {"r²SCAN+rVV10": 7.38, "HSE06-D3(BJ)": 8.03}}, {"state": "the adsorbed complex", "is": "a minimum off the path, the lowest that was found with the gas whole, which may lie at another site", "energy_eV": -0.46, "lengths_Å": {"Si145–H148": 1.47, "Cl147–Si11": 2.66, "Si145–Si11": 3.65}, "stiff_vibrations_per_cm": [2256, 2298], "bonded_neighbours_Å": {"Si11": "Si12 2.38, Si27 2.39, Si23 2.41, Cl147 2.66", "Si145": "H148 1.47, H149 1.47, Cl146 2.03, Cl147 2.09", "Cl147": "Si145 2.09, Si11 2.66", "H148": "Si145 1.47"}, "loewdin_charges_e": {"Si11": 0.22, "Si145": 0.94, "Cl147": -0.12, "H148": -0.06, "mean of all atoms": 0.04}, "gap_eV": {"r²SCAN+rVV10": 0.59, "HSE06-D3(BJ)": 0.98}, "dipole_e_Å": -0.05, "other_bonds_since_the_reactants": "Si11–Cl147 formed"}, {"state": "the path's start", "is": "a minimum", "energy_eV": -0.42, "lengths_Å": {"Si145–Si12": 3.98, "H148–Si11": 1.88, "Si145–H148": 1.53}}, {"state": "the saddle", "is": "a saddle", "energy_eV": -0.26, "lengths_Å": {"Si145–Si12": 2.91, "H148–Si11": 1.67, "Si145–H148": 1.61}, "angles_deg": {"H148–Si145–Si12": 81, "Si145–H148–Si11": 117}, "imaginary_wavenumber_per_cm": 74, "stiff_vibrations_per_cm": [1303, 1599, 2270], "bonded_neighbours_Å": {"Si11": "H148 1.67, Si12 2.38, Si27 2.40, Si23 2.42, Si145 2.80", "Si12": "Si24 2.37, Si28 2.38, Si11 2.38, Si145 2.91", "Si145": "H149 1.47, H148 1.61, Cl146 2.03, Cl147 2.07, Si11 2.80, Si12 2.91", "H148": "Si145 1.61, Si11 1.67"}, "loewdin_charges_e": {"Si11": 0.21, "Si12": -0.18, "Si145": 0.96, "H148": -0.06, "mean of all atoms": 0.04}, "gap_eV": {"r²SCAN+rVV10": 0.62, "HSE06-D3(BJ)": 1.0}, "dipole_e_Å": -0.25}, {"state": "the path's end", "is": "a minimum", "energy_eV": -2.49, "lengths_Å": {"Si145–Si12": 2.33, "H148–Si11": 1.49, "Si145–H148": 3.92}, "stiff_vibrations_per_cm": [2155, 2232], "bonded_neighbours_Å": {"Si11": "H148 1.49, Si12 2.40, Si27 2.40, Si23 2.42", "Si12": "Si145 2.33, Si24 2.35, Si28 2.36, Si11 2.40", "Si145": "H149 1.48, Cl147 2.06, Cl146 2.07, Si12 2.33", "H148": "Si11 1.49"}, "loewdin_charges_e": {"Si11": 0.14, "Si12": 0.0, "Si145": 0.81, "H148": -0.04, "mean of all atoms": 0.04}, "gap_eV": {"r²SCAN+rVV10": 0.65, "HSE06-D3(BJ)": 1.03}, "dipole_e_Å": -0.24}]}, "structures": {"about": "Positions in Å of the reacting groups and the atoms that hold them, with the vacuum along +z. The slab is periodic in its plane, so two bonded atoms may be printed a cell apart. The minima and saddles are r²SCAN+rVV10's.", "the path's start": "Si11 8.64 7.59 14.65; Si12 10.92 7.68 15.32; Si23 7.89 5.50 13.73; Si24 11.36 5.90 13.79; Si27 7.80 9.66 13.80; Si28 11.42 9.48 13.82; Si145 7.70 6.54 17.36; Cl146 7.56 7.50 19.13; Cl147 6.03 5.45 16.96; H148 7.74 7.66 16.31; H149 8.90 5.71 17.29", "the saddle": "Si11 8.58 7.60 14.69; Si12 10.90 7.68 15.21; Si23 7.89 5.49 13.73; Si24 11.36 5.86 13.77; Si27 7.81 9.69 13.80; Si28 11.42 9.53 13.80; Si145 9.06 7.40 17.44; Cl146 9.79 9.14 18.18; Cl147 7.45 6.95 18.68; H148 7.99 7.63 16.25; H149 9.84 6.15 17.48", "the path's end": "Si11 8.34 7.59 14.98; Si12 10.73 7.69 14.97; Si23 7.89 5.55 13.77; Si24 11.38 5.80 13.74; Si27 7.80 9.62 13.81; Si28 11.42 9.58 13.74; Si145 11.72 7.83 17.07; Cl146 13.75 7.45 16.90; Cl147 11.48 9.74 17.78; H148 7.87 7.60 16.40; H149 11.22 6.91 18.10"}, "run_times": ["relaxations with the learned potential PET-MAD and D3(BJ) (144 atoms): 85 s on 8 vCPUs (AMD EPYC).", "r²SCAN+rVV10 relaxation in our DFT code, with the learned potential PET-MAD choosing the steps, 6 runs (144 to 149 atoms): 62 to 182 s each on 16 vCPUs (AMD EPYC).", "r²SCAN+rVV10 single point in our DFT code, with a search for lower electronic states, 9 runs (144 to 149 atoms): 106 to 201 s each on 16 vCPUs (AMD EPYC).", "search for the step's paths with the learned potential PET-MAD and D3(BJ), 2 runs (149 to 163 atoms): 2,937 to 3,037 s each on 16 vCPUs (AMD EPYC, Intel Xeon).", "r²SCAN+rVV10 relaxation of a molecule in our DFT code, with the learned potential PET-MAD choosing the steps (5 atoms): 17 s on 8 vCPUs (AMD EPYC).", "r²SCAN+rVV10 single point of a molecule in our DFT code, with a search for lower electronic states (5 atoms): 21 s on 8 vCPUs (AMD EPYC).", "r²SCAN+rVV10 search for saddles and their ends in our DFT code, with the learned potential PET-MAD choosing the steps (149 atoms): 1,019 s on 16 vCPUs (AMD EPYC).", "rev-vdW-DF2 single point of a molecule in our DFT code, with a search for lower electronic states (5 atoms): 11 s on 8 vCPUs (AMD EPYC).", "RPBE single point of a molecule in our DFT code, with a search for lower electronic states (5 atoms): 7 s on 8 vCPUs (AMD EPYC).", "HSE06-D3(BJ) single point of a molecule in our DFT code, with a search for lower electronic states (5 atoms): 16 s on 8 vCPUs (AMD EPYC).", "rev-vdW-DF2 single point in our DFT code, with a search for lower electronic states (144 atoms): 53 s on 16 vCPUs (AMD EPYC).", "RPBE single point in our DFT code, with a search for lower electronic states (144 atoms): 41 s on 16 vCPUs (AMD EPYC).", "HSE06-D3(BJ) single point in our DFT code, with a search for lower electronic states (144 atoms): 24 s on one H200.", "rev-vdW-DF2 single points on 3 structures in our DFT code, with a search for lower electronic states (149 atoms): 171 s on 16 vCPUs (AMD EPYC).", "RPBE single points on 3 structures in our DFT code, with a search for lower electronic states (149 atoms): 133 s on 16 vCPUs (AMD EPYC).", "HSE06-D3(BJ) single points on 3 structures in our DFT code, with a search for lower electronic states (149 atoms): 127 s on one H200.", "r²SCAN+rVV10 force constants by finite differences in our DFT code, 4 runs (144 to 149 atoms): 328 to 736 s each on 16 vCPUs (AMD EPYC).", "r²SCAN+rVV10 force constants by finite differences in our DFT code (5 atoms): 58 s on 8 vCPUs (AMD EPYC)."]}